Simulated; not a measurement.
{"formula": "CdAs2", "space_group": "Pna2_1", "property": "electric field gradients and quadrupole couplings", "method": {"name": "r²SCAN+rVV10", "program": "dft", "known_error": "In our tests on 74 crystals, 83 quadrupole couplings of various elements lay typically 10% from the measured ones, and within 25% four times in five, though small ones can be far off."}, "notes": ["The gradients are for atoms at rest. Vzz is the tensor's principal value of largest size. A coupling is the size of eQVzz/h, for the isotope's tabulated quadrupole moment Q (Stone, IAEA, INDC(NDS)-0833, 2021). A site's number counts its element's sites in the structure's order.", "The remaining notes are on the crystal's structure and ground state.", "The gap in r²SCAN+rVV10 is typically 20 to 30% too narrow, by our tests."], "caution": "Some of these results are doubtful; see the notes after them.", "values": {"sites": {"Cd": {"Vzz_1e21_V_per_m2": -4.79, "asymmetry": 0.91}, "As1": {"Vzz_1e21_V_per_m2": -21.7, "asymmetry": 0.67, "Vzz_axis": "at 88° to its shortest bond (to As)", "isotope": "75As", "quadrupole_coupling_size_MHz": 163, "highest_NQR_line_MHz": 87.2}, "As2": {"Vzz_1e21_V_per_m2": -19.3, "asymmetry": 0.72, "Vzz_axis": "at 87° to its shortest bond (to As)", "isotope": "75As", "quadrupole_coupling_size_MHz": 145, "highest_NQR_line_MHz": 78.6}}}, "structure": {"cell": {"a": 10.315, "b": 5.673, "c": 5.546}, "sites": [["Cd", "4a", 0.1514, 0.1091, 0], ["As", "4a", 0.0061, 0.7428, 0.1541], ["As", "4a", 0.1292, 0.434, 0.3407]], "relaxed_in": "r²SCAN+rVV10", "starting_structure": "a calculated one from the Alexandria database"}, "ground_state": {"method": "r²SCAN+rVV10", "program": "dft", "energy_above_hull_meV_per_atom": 24, "magnetic_order": "none"}, "notes_on_the_results": {"notes": ["By Löwdin's projections, As1's p orbital along the axis of Vzz holds 1.61 electrons, and the two across it 1.08 each on average; As2's p orbital along the axis of Vzz holds 1.58 electrons, and the two across it 1.09 each on average. These counts move charge from anions to cations, so they compare only between sites with like neighbours, and to about 0.03 electron. In our tests such counts followed large changes of a gradient, but not always those of about 10%.", "Where the asymmetry is near 1, Vzz's sign and axis say little.", "The remaining notes are on the crystal's structure and ground state.", "The crystal lies 24 meV per atom above another structure of this formula, one from the Materials Project in space group I4_122."]}, "run_times": {"this_property": ["r²SCAN+rVV10 single point with electric field gradients (12 atoms, 120 k-points): 36 s on 4 vCPUs (AMD EPYC).", "r²SCAN+rVV10 single point (12 atoms, 120 k-points): 53 s on 4 vCPUs (AMD EPYC).", "Together these used 5.9 vCPU-minutes."]}}